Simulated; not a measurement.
{"formula": "Y4ZnGa3", "space_group": "P4/mmm", "property": "optical response and colour of a metal", "method": {"name": "r²SCAN", "program": "dft", "known_error": "In our tests on 21 metals, its reflectance near 633 nm missed the measured one by 4 percentage points in the median, but by 19 to 28 in copper, TiN and AuAl₂, and in an earlier test by 38 in VN."}, "notes": ["The spectrum is that of independent particles, without local fields or spin–orbit coupling. The free electrons' damping isn't calculated, but taken as 0.1 eV. The transitions between bands are smeared by 0.1 eV, and their lifetimes, which would smooth peaks and dips, are left out.", "A reflectance is a flat surface's at normal incidence, and the colour is that of its mirror reflection in daylight. They and ε are means over polarisations. The film is free-standing and has that mean ε, and the sunlight is AM1.5G. The sphere is far smaller than the wavelength, and a value for a range is a mean over photon energy.", "The lowest plasmon is taken as the first energy at which ε₁ rises through zero with an ε₂ under 2, or under 5 if that zero is sharp. The strongest peak of energy loss can lie far higher. Over 8 eV ε₁ often grazes zero, so the plasmon can be many eV wide, and another zero could have counted. Its energy hasn't been tested against measurement."], "caution": "The crystal's structure or ground state is in some doubt; see the notes after the results.", "values": {"unscreened_plasma_energy_of_free_electrons_eV": 3.48, "least_unscreened_plasma_energy_over_polarisations_eV": 3.42, "polarisation_of_plasmon_and_onset": "none, as they are those of the mean ε", "lowest_plasmon_eV": 13.53, "interband_onset_eV": null, "reflectance_percent": {"450 nm": 60, "550 nm": 60, "633 nm": 60, "650 nm": 60}, "permittivity_at_633_nm": {"ε1": -0.87, "ε2": 29}, "interband_ε2": {"0.5 eV": 11, "0.75 eV": 7.2, "1 eV": 18, "1.25 eV": 31, "1.5 eV": 40, "2 eV": 28, "3 eV": 15, "5 eV": 5.7}, "plasmonic_quality_−ε1/ε2_at_633_nm": 0.03, "colour_CIELAB": {"L*": 82, "a*": 1, "b*": -1, "C*": 1}, "sunlight_absorbed_by_an_opaque_piece_percent": 42, "daylight_through_a_10_nm_film_percent": 17, "width_of_hyperbolic_range_eV": 0.0, "absorption_of_a_small_sphere_in_water_um2_per_um3": {"400 to 700 nm": 12, "700 to 1350 nm": 3.0}, "mean_interband_ε2_from_800_to_2500_nm": 21}, "structure": {"cell": {"a": 5.038, "c": 7.119}, "sites": [["Y", "4i", 0, 0.5, 0.2491], ["Zn", "1a", 0, 0, 0], ["Ga", "1b", 0, 0, 0.5], ["Ga", "1c", 0.5, 0.5, 0], ["Ga", "1d", 0.5, 0.5, 0.5]], "relaxed_in": "r²SCAN", "starting_structure": "a calculated one from the Alexandria database"}, "ground_state": {"method": "r²SCAN", "program": "dft", "energy_above_hull_meV_per_atom": 68, "magnetic_order": "none"}, "notes_on_the_results": {"notes": ["The free electrons' plasma energy is 3.48 eV (3.4 across c and 3.6 along c). The mean ε₁ first rises through zero at 0.68 eV, but with an ε₂ of 11 that is too damped to count as a plasmon. The lowest zero that is sharp, or has little loss, is the plasmon at 13.53 eV.", "Up to 8 eV, the mean ε₂ of the transitions between bands has local peaks of 40 at 1.5 eV and 7.1 at 6.4 eV. It is already over 1 at 0.3 eV, the lowest energy that is looked at, so no onset is given. A clear window, in which it stays under 1 just above the plasmon, is looked for only where the plasmon lies under 5 eV.", "Between 0.5 and 5 eV, a small sphere of it in water absorbs with its most prominent peak at 4.64 eV, where its cross-section for each volume is 111 μm² per μm³ and ε is −2.9 + 4.3i for the polarisation that absorbs most. The sphere's plasmon needs ε₁ near −3.5 and a small ε₂.", "From 1.82 eV to 1.93 eV, ε₁ is negative for one polarisation and positive for another, and that is the widest of several such stretches. But to count as hyperbolic it has to be larger in size than ε₂ in both, and no such range is 0.05 eV wide. Within that stretch it comes nearest at 1.87 eV, where ε is −0.66 + 30i across c and 0.75 + 32i along c.", "The remaining notes are on the crystal's structure and ground state.", "Another structure of this formula, one from the Materials Project in space group Imm2, lies 54 meV per atom below the crystal."]}, "run_times": {"this_property": ["r²SCAN single point with independent-particle optics (8 atoms, 360 k-points, 180-point k-mesh for the optics, 121 bands, k·p interpolation between the k-points): 43 s on 4 vCPUs (AMD EPYC)."]}}